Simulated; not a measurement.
{"formula": "BiGaTeO6", "space_group": "P312", "property": "band gap", "method": {"name": "HSE06, without phonons or spin–orbit coupling, but for the values that name the coupling", "program": "dft", "known_error": "In our tests on 56 compounds of Tl, Pb or Bi, HSE06 without spin–orbit coupling missed the measured gap by 0.5 eV on average, and was usually too wide."}, "notes": ["HSE06's band edges were sought on its k-mesh, at points where the ground state's bands lie at or near their edges, and where its own levels pointed to a narrower gap. So a place that symmetry doesn't fix is usually taken from those bands, and is only rough.", "The change that spin–orbit coupling makes to the gap is from HSE06 made self-consistent with it.", "In our tests on 16 gaps under 4 eV, HSE06 with the coupling was 0.2 eV narrower than measured on average, and it can be 1 eV narrower in an ionic crystal.", "Coordinates of k are in the reciprocal axes of the conventional cell."], "structure": {"cell": {"a": 5.163, "c": 5.009}, "sites": [["Bi", "1a", 0, 0, 0], ["Ga", "1d", "1/3", "2/3", 0.5], ["Te", "1f", "2/3", "1/3", 0.5], ["O", "6l", 0.3741, 0.0074, 0.2854]], "relaxed_in": "r²SCAN", "starting_structure": "a calculated one from the Open Quantum Materials Database"}, "values": {"band_gap_eV": 3.59, "gap_type": "indirect", "valence_top_at": "near k = (0.33, 0.33, 0.17)", "conduction_bottom_at": "A", "least_direct_gap_eV": 3.75, "least_direct_gap_at": "near k = (0.34, 0.33, 0.21)", "band_gap_with_spin_orbit_eV": 2.98, "gap_type_with_spin_orbit": "indirect, but nearly direct", "least_direct_gap_with_spin_orbit_eV": 3.01}, "measured": ["Measured: band gap 3.49 eV (298 K, UV-vis diffuse reflectance)."], "ground_state": {"method": "r²SCAN", "program": "dft", "energy_above_hull_meV_per_atom": 0, "band_gap_eV": 2.84, "band_gap_with_spin_orbit_eV": 2.31, "magnetic_order": "none"}, "run_times": {"this_property": ["HSE06 single point with band energies, 2 runs (9 atoms): 49 s (96 k-points, bands at 3 k-points) and 67 s (4×4×4 k-mesh, bands at 2 k-points) on 16 vCPUs (AMD EPYC).", "HSE06+SOC single point with band energies (9 atoms, 4×4×4 k-mesh, bands at 2 k-points): 67 s on 16 vCPUs (AMD EPYC).", "Together these used 49 vCPU-minutes."]}}